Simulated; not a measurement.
{"material": "P4/mmm FePt(101) on Im-3m Nb(110)", "family": "joints between two conductors", "design": {"substrate": "Nb", "film": "FePt", "fit": 1}, "method": "One abrupt interface between two stoichiometric slabs in vacuum, at 0 K, with the film strained to the substrate. Indices are on the axes of each space group's standard setting. Each crystal was relaxed beforehand in r²SCAN+rVV10 in VASP. The learned potential PET-MAD ranked its faces and endings, and with D3 chose the arrangement, and but for magnetic metals and some other magnets set the film's thinning and inner displacements and each slab's far face, which DFT holds as they are. r²SCAN+rVV10 in our DFT code (PAW, 480 eV, dipole correction) relaxed up to 6 Å on each side of the interface, and the same atoms of each slab alone, for up to three pairs of endings. The values are those of the pair with the highest work of separation less the cost of its two cuts, which is the potential's less what the bare slabs gain in DFT.", "check_against_measurements": {"summary": "The works were compared with published values for 30 pairs. The 6 pairs of solid elements, whose values rest on estimated surface energies, were 0.27 J/m² off (root mean square), but the 24 of a metal on a carbide, nitride or boride, mostly measured as liquid drops and then raised by 28% (the median by which the solid metals' calculated surface energies exceed their liquids' measured surface tensions), were 1.3 J/m² too high on average, and their differences hardly beat predicting none (1.15 against 1.26 J/m²). The work functions of 41 faces, nearly all of elements, were 0.31 eV off, and 0.11 eV too low on average. Works between other compounds, and the distance, are unchecked. About a fifth of the library was added after this comparison: most of its magnets, ordered alloys and semimetals, every crystal of over 24 atoms, and those with Pr, Nd or a noble gas.", "properties": {"work of separation": {"bar": "missed, with an error in a change of 1.18 J/m², against a bar of 0.45 and 1.44 for predicting no change", "least_change_taken_as_resolved": "1.45 J/m²"}, "contact potential": {"bar": "missed, with an error in a change of 0.41 eV, against a bar of 0.30 and 0.82 for predicting no change", "least_change_taken_as_resolved": "0.45 eV"}}}, "warnings": ["Nothing tests how far the two crystals would react in time, or whether this interface could be grown. Other faces, endings or oxygen contents can give very different values."], "substrate": {"formula": "Nb", "space_group": "Im-3m", "lattice_lengths_A": [3.294, 3.294, 3.294], "face": "(110)", "cells_in_the_ending": 1, "outer_planes_before_relaxing": "Nb, Nb at 2.3 Å", "bare_work_function_eV": 4.7}, "film": {"formula": "FePt", "space_group": "P4/mmm", "lattice_lengths_A": [2.727, 2.727, 3.709], "face": "(101)", "cells_in_the_ending": 1, "outer_planes_before_relaxing": "FePt, FePt at 2.2 Å", "on_the_relaxed_bare_face": "each element's outermost atom lies at a depth of 0.0 Å for Fe and 0.1 Å for Pt", "note": "The lattice lengths are the unstrained crystal's, and the bare levels the strained film's.", "bare_work_function_eV": 4.91}, "fit": "3 cells of FePt(101) on 5 of Nb(110), with [11-1] along [1-13], in 38.4 Å² and 61 atoms; the film is strained by +3.3% and −1.4% in the plane and −1.1% along its normal", "values": {"work_of_separation_J_per_m2": 4.63, "shortest_distance_across_A": 2.53, "contact_potential_eV": 0.22}, "standard_errors": {}, "definitions": {"work_of_separation_J_per_m2": "The energy to part the interface into two relaxed slabs, with the film still strained.", "shortest_distance_across_A": "The shortest distance between an atom of the substrate and one of the film.", "contact_potential_eV": "The film's work function less the substrate's, on the bare faces that join."}, "search": ["the learned potential PET-MAD, with D3's dispersion, relaxed 32 placings, and has a work of separation of 5.21 J/m² for this one", "FePt ends, before relaxing and in one cell of its face, in FePt, FePt at 2.2 Å", "FePt's (101) is (111) on the fcc-like axes that are often used for it", "the potential has no spin, and was given Cr in place of Fe", "in the search, ferromagnetic FePt kept its bulk's structure throughout"], "other_endings": [], "bonding": "shortest distance across 2.53 Å (Fe–Nb, the film's atom first); contacts within 1.17 times their covalent radii and 0.7 Å of both atoms' shortest: Fe–Nb 13.0 per nm² at 2.53–3.21 Å, Pt–Nb 23.5 per nm² at 2.59–3.12 Å", "structure": {"cell_A": [[0.951, 5.379, 0.0], [-6.657, 2.69, 0.0], [0.0, 0.0, 35.84]], "symbols": "Nb Nb Nb Nb Nb Nb Nb Nb Nb Nb Nb Nb Nb Nb Nb Nb Nb Nb Nb Nb Nb Nb Nb Nb Nb Fe Pt Fe Pt Fe Pt Fe Pt Fe Pt Fe Pt Fe Pt Fe Pt Fe Pt Fe Pt Fe Pt Fe Pt Fe Pt Fe Pt Fe Pt Fe Pt Fe Pt Fe Pt", "substrate_atoms": 25, "positions_from_the_learned_potential_A": [[-3.81, 2.69, 6.72], [-2.86, 4.03, 8.95], [-3.8, 2.69, 11.3], [-2.84, 4.02, 13.64], [-3.77, 2.69, 15.91], [-4.76, 5.38, 6.72], [-3.81, 6.72, 8.95], [-4.75, 5.38, 11.3], [-3.81, 6.73, 13.62], [-4.85, 5.38, 15.99], [0.95, 5.38, 6.72], [-5.71, 4.03, 8.95], [0.0, 0.0, 11.3], [-5.71, 4.03, 13.62], [-0.05, 0.02, 15.99], [-0.95, 2.69, 6.72], [-0.0, 4.03, 8.95], [-0.95, 2.69, 11.3], [0.01, 4.03, 13.64], [-0.95, 2.54, 15.95], [-1.9, 5.38, 6.72], [-1.9, 1.34, 8.95], [-1.9, 5.38, 11.3], [-1.93, 1.31, 13.6], [-2.02, 5.21, 15.99], [-4.62, 6.08, 29.12], [-0.03, 5.18, 29.12], [-5.18, 7.65, 26.94], [-5.65, 4.96, 26.94], [-0.03, 1.15, 24.77], [0.45, 3.84, 24.77], [-4.71, 6.31, 22.59], [-0.11, 5.42, 22.59], [-5.26, 7.89, 20.42], [-5.74, 5.2, 20.42], [-4.23, 4.98, 18.25], [0.36, 4.08, 18.25], [-0.5, 2.49, 29.12], [-2.56, 4.28, 29.12], [-1.06, 4.06, 26.94], [-1.53, 1.37, 26.94], [-1.61, 5.64, 24.77], [-2.09, 2.95, 24.77], [-0.58, 2.73, 22.59], [-2.64, 4.52, 22.59], [-1.14, 4.3, 20.42], [-1.62, 1.61, 20.42], [-0.11, 1.39, 18.25], [-2.17, 3.18, 18.25], [-3.04, 1.59, 29.12], [-5.1, 3.39, 29.12], [-3.59, 3.17, 26.94], [-3.12, 5.86, 26.94], [-4.15, 4.74, 24.77], [-4.62, 2.05, 24.77], [-3.12, 1.83, 22.59], [-5.18, 3.62, 22.59], [-3.68, 3.4, 20.42], [-3.2, 6.09, 20.42], [-1.7, 5.87, 18.25], [-4.71, 2.29, 18.25]], "relaxed_positions_A": [[-3.81, 2.69, 6.72], [-2.86, 4.03, 8.95], [-3.8, 2.69, 11.3], [-2.85, 4.04, 13.61], [-3.8, 2.75, 15.88], [-4.76, 5.38, 6.72], [-3.81, 6.72, 8.95], [-4.75, 5.38, 11.3], [-3.8, 6.73, 13.58], [-4.8, 5.46, 15.93], [0.95, 5.38, 6.72], [-5.71, 4.03, 8.95], [0.0, 0.0, 11.3], [-5.7, 4.03, 13.58], [-0.03, 0.0, 15.89], [-0.95, 2.69, 6.72], [-0.0, 4.03, 8.95], [-0.95, 2.69, 11.3], [-0.0, 4.03, 13.57], [-0.95, 2.62, 15.91], [-1.9, 5.38, 6.72], [-1.9, 1.34, 8.95], [-1.9, 5.38, 11.3], [-1.92, 1.33, 13.59], [-1.96, 5.26, 15.96], [-4.79, 6.17, 29.14], [-0.19, 5.27, 29.14], [-5.34, 7.74, 26.96], [-5.82, 5.05, 26.96], [-0.19, 1.25, 24.79], [0.28, 3.94, 24.79], [-4.85, 6.38, 22.58], [-0.26, 5.48, 22.62], [-5.4, 7.86, 20.39], [-5.86, 5.21, 20.42], [-4.3, 4.72, 18.36], [0.19, 3.96, 18.09], [-0.67, 2.58, 29.14], [-2.73, 4.38, 29.14], [-1.22, 4.16, 26.96], [-1.7, 1.47, 26.96], [-1.78, 5.73, 24.79], [-2.25, 3.04, 24.79], [-0.71, 2.81, 22.6], [-2.79, 4.56, 22.62], [-1.25, 4.29, 20.43], [-1.74, 1.66, 20.48], [-0.11, 1.28, 18.31], [-2.33, 3.13, 18.2], [-3.2, 1.69, 29.14], [-5.26, 3.48, 29.14], [-3.76, 3.26, 26.96], [-3.28, 5.95, 26.96], [-4.31, 4.83, 24.79], [-4.79, 2.14, 24.79], [-3.29, 1.88, 22.61], [-5.34, 3.68, 22.61], [-3.85, 3.31, 20.45], [-3.31, 6.05, 20.43], [-1.62, 5.87, 18.39], [-4.86, 2.01, 18.12]], "largest_force_eV_per_A": 0.077}, "run_times": ["structure search with the learned potential PET-MAD and D3 (61 atoms): 65 s on 16 vCPUs (AMD EPYC).", "r²SCAN+rVV10 relaxation of a slab in our DFT code, 3 runs (25 to 61 atoms): 25 to 989 s each on 16 vCPUs (AMD EPYC, Intel Xeon).", "r²SCAN+rVV10 single point of a slab in our DFT code, 3 runs (25 to 61 atoms): 18 to 353 s each on 16 vCPUs (AMD EPYC, Intel Xeon)."]}